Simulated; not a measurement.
{"formula": "ZnMnO3", "space_group": "R-3", "property": "lattice thermal conductivity", "of": {"temperature_K": 300}, "method": {"name": "the phonons' Boltzmann equation with three-phonon, four-phonon and isotope scattering but none by spins, and wave-like tunnelling between branches, on forces from r²SCAN+U", "program": "The DFT code, phono3py 4.13 and FourPhonon 1.3, with our own scripts for the force constants", "known_error": "In our test of r²SCAN near 300 K on 44 crystals that are bonded in three dimensions, it lay typically 13% above single crystals' measured values and 50% above polycrystals', and one in ten was off by a factor of 2. None of those was a metal or a magnet, or held hydrogen."}, "notes": ["The conductivity is a mean over directions, for the perfect lattice as it is at 0 K, whether or not that survives to this temperature.", "The force constants were fitted to the forces in 142 randomly displaced supercells, with Born charges found by perturbation theory with PBEsol+U, on the crystal as relaxed in that, with a U of 3.9 eV on Mn.", "The forces are those of the ferromagnetic state that was calculated, at 0 K. Heat that the spins carry is left out, and so is their scattering of phonons. That scattering would lower the lattice's part, above all where the spins are disordered. In our test at 300 K, MnF₂, MnO and MnTe, and NiO and Fe₂O₃ with a U, came out at 0.7 to 1.4 times their measured conductivities, but Cr₂O₃ at 3.4 times.", "The strongest bonds set the cubic forces' share, which says little of a loosely held atom.", "The carriers' medians are weighted by the heat that each mode carries, and that of the free path needn't be the product of the other two. These medians follow whichever modes still carry the heat, so more scattering can raise them.", "Branches are counted from the lowest at each wavevector.", "The phonons' mesh has 1,089 wavevectors, and a listed mode's share of the heat is that of all its equivalent wavevectors together. The modes nearest Γ also stand for the longer waves that the mesh misses, so their shares, and those of the lowest frequencies, depend on the mesh.", "Tunnelling between branches is in the conductivity, and is left out of the shares of the heat and of the medians.", "The crystal is taken as perfectly ordered, and any mixing of its elements on one kind of site, as in a solid solution, would usually lower the conductivity, and greatly if their masses differ widely.", "The heat capacity and the diffusivity too are the vibrations' alone.", "Wavevectors q are in the reciprocal axes of the conventional cell.", "The remaining notes are on the crystal's structure and ground state.", "In our tests on oxides, the gap in r²SCAN with a U missed measured ones by 0.5 eV on average, and was about as often too wide as too narrow.", "r²SCAN+U can choose the wrong magnetic order, or give one to a crystal that really has none."], "values": {"conductivity_W_per_m_K": 11, "conductivity_by_axis_W_per_m_K": {"a": 12, "b": 12, "c": 7.9}, "isotopically_pure_conductivity_W_per_m_K": 11, "conductivity_in_100_nm_grains_W_per_m_K": 6.4, "conductivity_by_axis_within_one_100_nm_grain_W_per_m_K": {"a": 7.3, "b": 7.3, "c": 4.7}, "frequency_below_which_heat_is_carried_in_100_nm_grains_cm-1": {"50%": 98, "90%": 266}, "percent_of_heat_by_the_lowest_three_branches_in_100_nm_grains": 68, "lattice_thermal_diffusivity_mm2_per_s": 3.5, "isochoric_heat_capacity_MJ_per_m3_K": 3.13, "heat_carriers": {"median_free_path_nm": 58, "median_speed_km_per_s": 3.9, "median_lifetime_ps": 12, "percent_of_heat_capacity_that_carries_half_the_heat": 0.6}, "frequency_below_which_heat_is_carried_cm-1": {"50%": 72, "90%": 213}, "percent_of_heat_by_frequency_cm-1": {"0 to 50": 20, "50 to 100": 48, "100 to 150": 16, "150 to 200": 5, "200 to 250": 4, "250 to 300": 3, "over 300": 5}, "percent_of_heat_by_branch": {"1": 17, "2": 40, "3": 24, "4": 3, "5": 2, "6": 2, "7 to 30": 12}, "modes_that_carry_the_most_heat": [{"branch": 3, "at": "q = (1/11, 0, 0)", "equivalent_wavevectors": 6, "frequency_cm-1": 55, "speed_km_per_s": 7.6, "lifetime_ps": 47, "percent_of_heat": 9.8}, {"branch": 2, "at": "q = (1/11, 0, 0)", "equivalent_wavevectors": 6, "frequency_cm-1": 30, "speed_km_per_s": 4.3, "lifetime_ps": 110, "percent_of_heat": 7.0}, {"branch": 2, "at": "q = (0, 1/11, 1/3)", "equivalent_wavevectors": 6, "frequency_cm-1": 43, "speed_km_per_s": 4.0, "lifetime_ps": 84, "percent_of_heat": 5.0}, {"branch": 2, "at": "q = (1/11, 0, 1/3)", "equivalent_wavevectors": 6, "frequency_cm-1": 44, "speed_km_per_s": 4.0, "lifetime_ps": 67, "percent_of_heat": 3.9}, {"branch": 3, "at": "q = (0, 0, 1/3)", "equivalent_wavevectors": 2, "frequency_cm-1": 55, "speed_km_per_s": 6.7, "lifetime_ps": 38, "percent_of_heat": 2.7}, {"branch": 2, "at": "q = (1/11, 1/11, 0)", "equivalent_wavevectors": 6, "frequency_cm-1": 52, "speed_km_per_s": 4.0, "lifetime_ps": 47, "percent_of_heat": 2.2}, {"branch": 1, "at": "q = (0, 1/11, 1/3)", "equivalent_wavevectors": 6, "frequency_cm-1": 41, "speed_km_per_s": 4.4, "lifetime_ps": 27, "percent_of_heat": 1.9}, {"branch": 3, "at": "q = (1/11, 0, 1/3)", "equivalent_wavevectors": 6, "frequency_cm-1": 72, "speed_km_per_s": 6.6, "lifetime_ps": 12, "percent_of_heat": 1.8}], "heat_capacity_weighted_anharmonic_linewidth_percent_of_frequency": 1.4, "cubic_forces_at_classical_thermal_displacements_percent_of_harmonic": 14, "four_phonon_percent_of_heat_carrying_phonons_scattering": 12, "tunnelling_percent_of_conductivity": 3}, "structure": {"cell": {"a": 4.961, "c": 13.756}, "sites": [["Zn", "6c", 0, 0, 0.134], ["Mn", "6c", 0, 0, 0.3409], ["O", "18f", 0.0155, 0.3745, 0.9229]], "relaxed_in": "r²SCAN+U (U = 1.7 eV on Mn)", "starting_structure": "a calculated one from the Materials Project"}, "ground_state": {"method": "r²SCAN+U", "program": "dft", "energy_above_hull_meV_per_atom": 8, "magnetic_order": "ferromagnetic"}, "notes_on_the_results": {"notes": ["The conductivity would be 14% higher without four-phonon scattering, and 1% lower in the relaxation-time approximation.", "Our own correction for the longest sound waves, which phono3py's mesh samples poorly, gives 14% of the conductivity.", "The grains' walls are taken to scatter every phonon. The conductivity in grains includes 0.30 W/(m K) of tunnelling, which was calculated again with the walls' scattering added to the modes' widths. The values by axis within one grain include tunnelling.", "By the fitted force constants, the lowest optical mode at Γ is 140 cm⁻¹, moving the atoms mostly along c, with 97% of its kinetic energy on Zn; and the lowest mode of the waves that double the cell, at q = (0, 0, 3/2), is 74 cm⁻¹, moving the atoms mostly perpendicular to c, with 43% of its kinetic energy on Mn, 31% on O and 26% on Zn. A mode can be low because its atoms are heavy, so these shares needn't show which atom is held most loosely.", "A separate calculation of its harmonic spectrum, by frozen waves, found no imaginary mode at its own wavevectors."]}, "run_times": {"this_property": ["Drawing of randomly displaced supercells: 2 s on 4 vCPUs (AMD EPYC).", "r²SCAN+U single point, 114 runs (spin-polarised): from 9 s (50 atoms, 6 k-points) to 21 s (50 atoms, 16 k-points) on 16 vCPUs, summing to 25 min.", "r²SCAN+U single point, 32 runs (spin-polarised): from 16 s (30 atoms, 9 k-points) to 26 s (40 atoms, 2×2×2 k-mesh) on 4 vCPUs (AMD EPYC), summing to 11 min.", "PBEsol+U single point, 2 runs (10 atoms, spin-polarised): 3 s (98 k-points) and 21 s (432 k-points) on 4 vCPUs (Intel Xeon).", "PBEsol+U relaxation (10 atoms, 98 k-points, spin-polarised, 5 steps): 6 s on 16 vCPUs (AMD EPYC).", "PBEsol+U single point with band energies (10 atoms, 432 k-points, bands at 142 k-points, spin-polarised): 11 s on 16 vCPUs (Intel Xeon).", "PBEsol+U single point with band energies (10 atoms, 432 k-points, bands at 57 k-points, spin-polarised): 21 s on 4 vCPUs (Intel Xeon Platinum 8488C).", "PBEsol+U DFPT permittivity and Born charges with their ground state (10 atoms, 196 k-points, 256-point k-mesh for the field's response in a reduced basis, 1,152-point k-mesh for the sum of the electric susceptibility, spin-polarised): 2.0 min on one H100 GPU.", "phono3py and FourPhonon, phonon Boltzmann transport with three-phonon scattering and randomly sampled four-phonon processes, after a fit of force constants to given forces (10 atoms, 1,089 three-phonon q-points): 3.7 min on 16 vCPUs (AMD EPYC).", "Together these used 8.6 vCPU-hours and 2.0 min of an H100."]}}